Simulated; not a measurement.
{"formula": "Ca2Fe7O11", "space_group": "C2/m", "property": "surface energy and band edges", "of": {"face": "(0 0 1)", "terminations": ["O, with Fe at 0.34 Å beneath it as cut", "CaO, with O at 1.47 Å and Fe at 1.75 Å beneath it as cut"]}, "method": {"name": "r²SCAN on a slab, with HSE06 for the band edges that are marked so", "program": "dft", "known_error": "Magnets with a gap are untested, and on ten faces of other crystals ionisation energies were on average 0.8 eV too low in r²SCAN and 0.4 eV off in HSE06, and up to 1.7 and 1.1 too low."}, "notes": ["The slab was started in the crystal's magnetic order, and no other was tried at the face.", "The moments are sizes, for each element's outermost atoms, however deep those lie. Each is within a sphere whose radius is about 0.4 of its atom's shortest bond, so a change in that bond at the face changes the value by that alone.", "The slab's two sides differ, so its energy and stress are their means, and any pair of numbers is in the order of the terminations.", "The slab's atoms weren't shaken in DFT, so any distortion that orders the orbitals at the face may have been missed. In our tests with a U on six faces whose ions have a choice of orbitals, shaking lowered two surface energies, by 12 and 23%.", "The slab is bare and stoichiometric. A learned potential (PET-OMat) chose its cut and starting positions, from which r²SCAN relaxed it, with its middle held. A reconstruction may have been missed.", "The remaining notes are on the crystal's structure and ground state.", "r²SCAN can choose the wrong magnetic order, or give one to a crystal that really has none.", "r²SCAN puts the magnetic metals Cr, Fe and Co too low in energy beside many of their compounds, so this crystal's energy above the hull may be too high."], "caution": "Some of these results are doubtful; see the notes after them.", "values": {"mean_surface_energy_J_per_m2": 1.27, "ionisation_energy_eV": [4.89, 2.51], "electron_affinity_eV": [4.58, 2.2], "ionisation_energy_hse06_eV": [5.26, 2.98], "electron_affinity_hse06_eV": [4.21, 1.93], "mean_tensile_surface_stress_averaged_over_directions_N_per_m": -0.5, "outer_atoms_move_out_from_slab_middle_A": [{"O": 0.05}, {"Ca": -0.2, "O": -0.04}], "moment_within_spheres_of_topmost_atoms_μB": [{"Fe": 3.33}, {"Fe": 3.62}], "their_moment_within_spheres_in_the_crystal_μB": [{"Fe": 3.51}, {"Fe": 3.63}]}, "structure": {"cell": {"a": 9.741, "b": 3.08, "c": 14.153, "beta": 99.66}, "sites": [["Ca", "4i", 0.4305, 0, 0.7769], ["Fe", "2a", 0, 0, 0], ["Fe", "4i", 0.1215, 0, 0.4461], ["Fe", "4i", 0.283, 0, 0.0999], ["Fe", "4i", 0.3512, 0, 0.3544], ["O", "2d", 0, 0.5, 0.5], ["O", "4i", 0.0101, 0, 0.6699], ["O", "4i", 0.0689, 0, 0.88], ["O", "4i", 0.2453, 0, 0.5828], ["O", "4i", 0.2483, 0, 0.2276], ["O", "4i", 0.3462, 0, 0.9532]], "relaxed_in": "r²SCAN", "starting_structure": "a calculated one from the Materials Project", "slab": {"atoms": 80, "thickness_A": 27.9, "surface_cell": {"a": 5.11, "b": 6.16, "gamma": 107.5}}}, "ground_state": {"method": "r²SCAN", "program": "dft", "energy_above_hull_meV_per_atom": 30, "magnetic_order": "antiferromagnetic"}, "notes_on_the_results": {"notes": ["The cut breaks 13.3 Ca–O (2.38 Å) and 6.7 Fe–O (1.90 Å) bonds per nm², besides 6.7 Ca–O (3.02 Å) contacts, for the two new faces together.", "In r²SCAN+U (U = 2.5 eV on Fe) the crystal has a gap of 0.42 eV. Here it's relaxed and cut without the U, which our slabs keep only for closed shells, or for magnets with a clear gap. The slab's d or f electrons may still have settled in other orbitals than the crystal's, which isn't checked directly.", "Another cut of this face gives 1.4 J/m², as the mean of its two sides.", "Another cut of this face gives 1.41 J/m².", "The remaining notes are on the crystal's structure and ground state.", "In its magnetic order, a distortion shifts atoms by up to 0.02 Å, which is averaged out in the structure that is given.", "Without a U, the gap in r²SCAN of a compound with moments on an open d shell can be several times too narrow."]}, "run_times": {"this_property": ["The learned potential PET-OMat, first guess at the structure, which DFT may not use (40 atoms): 13 s on 4 vCPUs (AMD EPYC).", "The learned potential PET-OMat, screening and relaxations of candidate slabs, 6 runs: from 11 s (at most 96 atoms) to 12 min (at most 200 atoms, 12 faces) on 16 vCPUs (AMD EPYC), summing to 22 min.", "r²SCAN single point, 28 runs (spin-polarised): from 24 s (40 atoms, 12 k-points, cell with vacuum) to 23 min (120 atoms, 44 k-points, cell with vacuum) on 16 vCPUs (AMD EPYC), summing to 2.2 h.", "r²SCAN single point, 5 runs (24 k-points, spin-polarised, cell with vacuum): from 11 min (160 atoms) to 32 min (240 atoms) on 32 vCPUs, summing to 1.8 h.", "r²SCAN relaxation in a fixed cell, 13 runs (spin-polarised, cell with vacuum): from 63 s (40 atoms, 20 k-points, 6 steps) to 32 min (160 atoms, 6 k-points, 16 steps) on 16 vCPUs (AMD EPYC), summing to 1.9 h.", "r²SCAN relaxation in a fixed cell, 4 runs (spin-polarised, cell with vacuum): from 14 min (160 atoms, 12 k-points, 7 steps) to 46 min (240 atoms, 12 k-points, 10 steps) on 32 vCPUs, summing to 1.8 h.", "r²SCAN single point with band energies (240 atoms, 24 k-points, bands at 14 k-points, spin-polarised, cell with vacuum): 32 min on 32 vCPUs (AMD EPYC).", "r²SCAN single point with band energies, 7 runs (spin-polarised): from 17 s (40 atoms, 50 k-points, bands at 1 k-point) to 21 min (120 atoms, 44 k-points, bands at 22 k-points, cell with vacuum) on 16 vCPUs (AMD EPYC), summing to 50 min.", "HSE06 single point with band energies (40 atoms, 24 k-points, bands at 4 k-points, spin-polarised): 80 s on 32 vCPUs (AMD EPYC).", "HSE06 single point, 5 runs (spin-polarised, cell with vacuum): from 3.4 min (40 atoms, 12 k-points) to 27 min (80 atoms, 8 k-points) on 16 vCPUs (AMD EPYC), summing to 71 min.", "Together these used 235 vCPU-hours.", "These runs were for 7 cuts of its faces together."]}}